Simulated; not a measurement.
{"formula": "La3ScSb2", "space_group": "Immm", "property": "Mössbauer parameters", "of": {"nucleus": "121Sb"}, "method": {"name": "r²SCAN+rVV10", "program": "dft", "known_error": "In our tests its isomer shifts missed 16 measured ones by 0.5 mm/s on average, and its quadrupole couplings missed 83 measured ones of various elements, three of them Sb's, by 10% in the median."}, "notes": ["The parameters are for atoms at rest. Velocities are for the γ ray of 37.13 keV. The coupling is eQVzz, for the ground level's tabulated quadrupole moment Q of −543 mb (Stone, IAEA, INDC(NDS)-0833, 2021).", "The hyperfine field rests on the calculated magnetic order, leaves out its orbital and dipolar parts, and isn't given as a value. At Sb in Pd₂MnSb it was 15% too large (Phys. Rev. C 13, OSTI 7362589).", "The isomer shift is against InSb, from the density at the nucleus by a straight line that is fitted to the measured shifts of 16 sites. In our tests that line put InSb itself at +0.47 mm/s, and not at zero. How well it ranks similar crystals hasn't been tested.", "Spin–orbit coupling is left out, which can move the gradients at and beside Sb. In our tests it moved some heavy elements' by next to nothing, and Bi's in Bi₂Se₃ by over half.", "The gradients are those of the magnetic state, whose order, uneven filling of the orbitals or slight distortion can give a site a gradient or an asymmetry that the structure's symmetry forbids.", "The remaining notes are on the crystal's structure and ground state.", "r²SCAN+rVV10 can give a metal moments that are too large, or that the real one lacks, and can choose the wrong order."], "values": {"sites": {"Sb": {"isomer_shift_mm_per_s": 1.52, "quadrupole_coupling_mm_per_s": 1.46, "Vzz_1e21_V_per_m2": -3.34, "asymmetry": 0.45, "Vzz_axis": "along b", "contact_hyperfine_field_T": null}}}, "structure": {"cell": {"a": 4.424, "b": 4.783, "c": 17.477}, "sites": [["La", "2a", 0, 0, 0], ["La", "4j", 0.5, 0, 0.1775], ["Sc", "2c", 0.5, 0.5, 0], ["Sb", "4j", 0.5, 0, 0.3694]], "relaxed_in": "r²SCAN+rVV10", "starting_structure": "a calculated one from the Alexandria database"}, "ground_state": {"method": "r²SCAN+rVV10", "program": "dft", "energy_above_hull_meV_per_atom": 53, "magnetic_order": "ferromagnetic"}, "notes_on_the_results": {"notes": ["At Sb the calculation gives a contact hyperfine field of −4.9 T, counted as positive along the crystal's net spin moment.", "By Löwdin's projections, Sb's valence shell holds 1.51 s and 3.84 p electrons, of which the p orbital along the axis of Vzz holds 1.27 electrons, and the two across it 1.28 each on average. These counts move charge from anions to cations, so they compare only between sites with like neighbours, and to about 0.03 electron. In our tests an imbalance of under 0.2 electron followed the gradient poorly. In a few test crystals an s electron was worth about −19 mm/s of shift, and a p electron +1."]}, "run_times": {"this_property": ["r²SCAN+rVV10 single point with electric field gradients, 2 runs (6 atoms, spin-polarised): 52 s (1,125 k-points) and 98 s (2,352 k-points) on 16 vCPUs (AMD EPYC).", "r²SCAN+rVV10 single point (6 atoms, 512 k-points, spin-polarised): 53 s on 16 vCPUs (AMD EPYC).", "Together these used 54 vCPU-minutes."]}}